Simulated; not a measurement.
{"formula": "Mo2NCl8", "space_group": "P2/c", "property": "a calculation that gave no result", "of": {"calculation": "magnetocrystalline anisotropy", "settings": {"functional": "r2SCAN", "self-consistent": false}}, "method": {"name": "magnetocrystalline anisotropy, for the crystal as relaxed in r²SCAN+U+rVV10 (U = 2.7 eV on Mo)", "program": "dft"}, "notes": ["The remaining notes are on the crystal's structure and ground state.", "A real form can lie above another if it is made at high pressure or temperature. DFT can also misrank two forms, as r²SCAN puts rutile above anatase, and hcp Co above bcc.", "r²SCAN+U+rVV10 can choose the wrong magnetic order, or give one to a crystal that really has none.", "A U can give moments to a compound with one d electron that really has none, as it does the metal SrVO₃, and VO₂, whose ions really pair."], "caution": "The crystal's structure or ground state is in some doubt; see the notes after the results.", "structure": {"cell": {"a": 10.021, "b": 6.267, "c": 17.819, "beta": 101.96}, "sites": [["Mo", "4g", 0.0598, 0.0486, 0.161], ["Mo", "4g", 0.3916, 0.176, 0.6245], ["N", "4g", 0.2018, 0.0567, 0.6416], ["Cl", "2e", 0, 0.7651, 0.25], ["Cl", "2f", 0.5, 0.0128, 0.25], ["Cl", "4g", 0.053, 0.3657, 0.1002], ["Cl", "4g", 0.1001, 0.1183, 0.9293], ["Cl", "4g", 0.1663, 0.1974, 0.2826], ["Cl", "4g", 0.2841, 0.3232, 0.5118], ["Cl", "4g", 0.3431, 0.4388, 0.7009], ["Cl", "4g", 0.4008, 0.3047, 0.8869], ["Cl", "4g", 0.4112, 0.1555, 0.0771]], "relaxed_in": "r²SCAN+U+rVV10 (U = 2.7 eV on Mo)", "starting_structure": "a measured one from the Crystallography Open Database"}, "ground_state": {"method": "r²SCAN+U+rVV10", "program": "dft", "energy_above_hull_meV_per_atom": 199, "magnetic_order": "antiferromagnetic"}, "notes_on_the_results": {"notes": ["The anisotropy is not settled, since second variation couldn't be solved, and self-consistent runs alone aren't made for an order of so low a symmetry. The finest k-mesh has 12 points, with a smearing of 0.05 eV.", "The remaining notes are on the crystal's structure and ground state.", "The crystal's relaxation began in space group Pc with 44 atoms in the primitive cell, and ended within 0.03 Å of the higher symmetry of space group P2/c.", "Another structure of this formula, one built by analogy with a form of W₂NCl₈, in space group P-1, lies 11 meV per atom below the crystal.", "The gap in r²SCAN+U+rVV10 may be too narrow, but a U on Mo or W can also open a gap in a crystal that is really a metal."]}, "run_times": {"this_calculation": ["r²SCAN single point with force-theorem magnetic anisotropy, stopped by an error (88 atoms, 12 k-points, spin-polarised): 55 min on 16 vCPUs (AMD EPYC).", "r²SCAN single point (88 atoms, 12 k-points, spin-polarised): 5.8 min on 16 vCPUs (AMD EPYC).", "pymatgen, Ewald sums of magnetic dipoles: 1 s on 4 vCPUs (AMD EPYC).", "Together these used 16 vCPU-hours."]}}